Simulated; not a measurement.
{"material": "amorphous Ga₈₇Zn₇Sn₆ oxide", "family": "amorphous oxide semiconductors", "design": {"base": "Ga", "second": "Sn", "second_percent": 6, "third": "Zn", "third_percent": 7, "fourth": null, "fourth_percent": 0}, "nominal_atomic_percent": {"Ga": 34.87, "O": 59.92, "Sn": 2.4, "Zn": 2.81}, "method": "The learned potential PET-MAD-S 1.6 cooled 6 melts of about 98 atoms (starting temperature 2800 to 3200 K) at 62 to 70 K/ps, with its pressure corrected to DFT's, to 45% of their starting temperature, and then to 300 K in a few ps. r²SCAN+rVV10 then relaxed each glass's atoms and volume at 0 K. Springs kept the hot anions from pairing. So fast a quench leaves more disorder than a real glass has, and the composition may really crystallise or unmix. VASP then calculated the cells in r²SCAN+rVV10 at one k-point, without spin. A cell counts as relaxed if no force is over 0.15 eV/Å. A learned potential proposes how the ions follow a strain or a field, and directions in which it slides are pinned. That can leave one cell's modulus a fifth too high. The moduli are Voigt's averages, an upper bound. Neighbours are counted within 1.32 times the cation's usual distance to its three nearest anions, and their means are over the cations. The mean bond length averages each kind of bond's median. The formation energy is from the elements' crystals and molecules, whose runs had their own cutoff and k-meshes, with no correction. The electrons' responses are plain r²SCAN's. The spectrum is of independent electrons on a finer mesh, with the empty bands raised by HSE06's shift. Tauc's line is fitted where α is 30,000 to 200,000 per cm, and no gap is given where it ends well below the cells' lowest transitions. The index is at 633 nm, from ε∞ in a finite field, with that spectrum's dispersion.", "check_against_measurements": {"summary": "Against measurements on dense films and bulk glasses of oxides and oxynitrides, this method's mean error, and its root-mean-square error in a change, were: density 1% low and 5% (45 cases); Young's modulus 18% low and 21% (29 cases); index 1% high and 3% (34 cases); dielectric constant κ 3% low and 37% (76 cases); Tauc gap 13% low and 23% (31 cases, and 1 with no value). Over amorphous materials of all sorts, they were 1% high and 2% for 50 bond lengths, and 1% high and 13% for 53 coordination numbers. No formation energy or thermal conductivity was compared.", "properties": {"density": {"bar": "met", "least_change_taken_as_resolved": "12%"}, "Young's modulus": {"bar": "missed, with an error in a change of 21% (23% among films), against a bar of 11% and 64% for predicting no change", "least_change_taken_as_resolved": "26%"}, "refractive index": {"bar": "missed, with an error in a change of 4.1% among films, against a bar of 3.5% and 19% for predicting no change", "least_change_taken_as_resolved": "7%"}, "dielectric constant κ": {"bar": "missed, with an error in a change of 37% (45% among films), against a bar of 15% and 90% for predicting no change", "least_change_taken_as_resolved": "57%"}, "mean bond length": {"bar": "missed, with an error in a change of 2.7% among films, against a bar of 2% and 22% for predicting no change", "least_change_taken_as_resolved": "4%"}, "mean coordination number": {"bar": "missed, with an error in a change of 13% (15% among films), against a bar of 10% and 69% for predicting no change", "least_change_taken_as_resolved": "17%"}}}, "density_g_per_cm3": {"mean": 5.358, "standard_error": 0.04, "cells": 6}, "youngs_modulus_gpa": {"mean": 111.68, "standard_error": 4.165, "cells": 6}, "refractive_index": {"mean": 1.906, "standard_error": 0.01, "cells": 4}, "static_dielectric_constant": {"mean": 11.382, "standard_error": 0.451, "cells": 4}, "mean_coordination": {"mean": 4.557, "standard_error": 0.04, "cells": 6}, "mean_bond_length_angstrom": {"mean": 1.908, "standard_error": 0.001, "cells": 6}, "formation_energy_ev_per_atom": {"mean": -1.962, "standard_error": 0.005, "cells": 6}, "reuss_lower_bound_on_youngs_modulus_gpa": 102.473, "neighbours": {"Ga": {"O": {"number": 4.495, "median_distance_angstrom": 1.888}}, "O": {"Ga": {"number": 2.616, "median_distance_angstrom": 1.888}, "Sn": {"number": 0.223, "median_distance_angstrom": 2.06}, "Zn": {"number": 0.212, "median_distance_angstrom": 1.993}}, "Sn": {"O": {"number": 5.643, "median_distance_angstrom": 2.06}}, "Zn": {"O": {"number": 4.412, "median_distance_angstrom": 1.993}}}, "notes_on_the_results": {"remarks": ["HSE06's highest filled and lowest empty levels at Γ, which may be a defect's, lie 3.44, 3.12, 3.17, 3.10 eV apart in the cells. It puts the six levels on each side of the gap 1.25 eV further apart, on average, than r²SCAN does.", "No Tauc gap is given, since the fitted line ends below the cells' lowest transitions.", "The cells' own indices are 1.886, 1.895, 1.911, 1.932, and those cells' mean density is 5.354 g/cm³."]}, "run_times": ["melt and quench on the learned potential PET-MAD-S 1.6 (with VASP's single points, to correct its pressure), 6 runs (97 to 102 atoms): 1,795 to 9,008 s each on 16 vCPUs (AMD EPYC, Intel Xeon).", "r²SCAN+rVV10 relaxation in VASP, 6 runs (97 to 102 atoms): 881 to 4,654 s each on 16 vCPUs (AMD EPYC, Intel Xeon).", "r²SCAN response to a field in VASP, 4 runs (97 to 98 atoms): 1,165 to 3,365 s each on 16 vCPUs (AMD EPYC, Intel Xeon).", "r²SCAN+rVV10 force constants in VASP, 4 runs (97 to 98 atoms): 1,291 to 2,692 s each on 16 vCPUs (AMD EPYC).", "r²SCAN+rVV10 elastic constants in VASP, 6 runs (97 to 102 atoms): 2,093 to 2,603 s each on 16 vCPUs (AMD EPYC, Intel Xeon).", "HSE06 levels in VASP, 4 runs (97 to 98 atoms): 289 to 401 s each on 16 vCPUs (AMD EPYC).", "r²SCAN optical spectrum in VASP, 4 runs (97 to 98 atoms): 1,434 to 2,786 s each on 16 vCPUs (AMD EPYC, Intel Xeon)."]}